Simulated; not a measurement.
{"formula": "K2NaAlAs2", "space_group": "Ibam", "property": "large polarons", "method": {"name": "r²SCAN+rVV10, by Fröhlich's model and Feynman's solution of it, from the band masses, the Born charges and the vibrations at Γ, with the response to a field in r²SCAN", "program": "dft", "known_error": "In our tests on six simple semiconductors and halides, the electrons' coupling lay within 20% of the value that follows from measurements in five (listed by Devreese, arXiv:cond-mat/0004497) and was half of it in CuCl (whose measured phonon we took from memory), and holes, edges of d or f bands and compounds of Pb, Bi or Po weren't tested."}, "notes": ["Spin–orbit coupling is left out. Where an edge is made of the levels of As, other than s levels, it can change that carrier's mass severalfold, and the other values change with the mass.", "Masses are in electron masses, at the polar phonons' energy from each band edge, and α is the Fröhlich coupling. The model leaves out short-range forces, which can trap a carrier whatever its α.", "Here k is in the reciprocal vectors of the cell that is given.", "The remaining notes are on the crystal's structure and ground state.", "The gap in r²SCAN+rVV10 is typically 20 to 30% too narrow, by our tests."], "values": {"electron_frohlich_coupling": 0.787, "electron_polaron_binding_meV": 19, "electron_polaron_mass_m_e": 0.21, "hole_frohlich_coupling": null, "hole_polaron_binding_meV": null, "hole_polaron_mass_m_e": null, "mean_longitudinal_polar_phonon_meV": 24}, "structure": {"cell": {"a": 6.689, "b": 14.841, "c": 6.433}, "sites": [["K", "8j", 0.2356, 0.1752, 0], ["Na", "4a", 0, 0, 0.25], ["Al", "4b", 0.5, 0, 0.25], ["As", "8j", 0.2022, 0.4051, 0]], "relaxed_in": "r²SCAN+rVV10", "starting_structure": "a calculated one from the Materials Project"}, "ground_state": {"method": "r²SCAN+rVV10", "program": "dft", "energy_above_hull_meV_per_atom": 0, "magnetic_order": "none"}, "notes_on_the_results": {"notes": ["ε∞ is 5.73 and ε₀ is 10.1, and 1/ε∞ − 1/ε₀, as a mean over directions, is 0.0754. The longitudinal polar modes that screen most lie between 13 and 41 meV. One mean stands for them only roughly.", "Electrons, at Γ: the conductivity mass is 0.19, and α uses ⟨√m⟩² = 0.19. Summed over the polar modes, α is 0.79, and with a mean phonon of 24 meV the length √(ħ/2mω) is 29.1 Å. The polaron is bound by 19.3 meV, and its mass is 0.21.", "Holes, at a point near k = (0.5, 0, 0): the conductivity mass is 2.1, and α uses ⟨√m⟩² = 3.6. Summed over the polar modes, α is 3.60, and with a mean phonon of 23 meV the length √(ħ/2mω) is 6.7 Å. The polaron is bound by 88.1 meV, and its mass is 9.3. With the band's anisotropy, the coupling adds to the polaron's mass, to first order, as α = 5.72 would in a round band. By direction and band, the masses run from about 0.89 to 110 or more, so one mass stands for them only roughly. The polaron's mass is unsure, since at so strong a coupling it rises steeply with any error in α, and the carrier may trap itself. None of these numbers for the holes counts as a value, since in some directions their band turns back short of the energy at which its mass is fitted, so that the fitted masses jump from one direction to the next.", "Each band within 0.12 eV of an edge is calculated out to 0.4 Å⁻¹ from it, and interpolated smoothly between the calculated directions. The conductivity mass is from the carriers' mean squared speed in those bands, by Boltzmann's weights. Their kT is set to two fifths of the phonons' energy, so that a parabolic band's current would be carried at that energy.", "For the coupling and the range of masses, a band is taken as a parabola in each direction, which understates α and the polaron's mass where it flattens further out. Where it doesn't reach the phonons' energy, the parabola is fitted where it comes nearest to that, and is rough. In the coupling, a split-off band counts by its Boltzmann factor at 300 K, or is left out if it's over 0.04 eV away and flat in some direction. A polaron's mass is the conductivity mass times the factor that Feynman's whole solution gives for the ellipsoid that best fits its band."]}, "run_times": {"this_property": ["r²SCAN+rVV10 finite-difference Γ-point phonons with their ground state (12 atoms, 48 k-points): 47 s on 16 vCPUs (AMD EPYC).", "r²SCAN DFPT permittivity and Born charges with their ground state (12 atoms, 48 k-points, 216-point k-mesh for the density and further k-points of its own for the field's response): 3.1 min on 4 vCPUs (Intel Xeon Platinum 8259CL).", "r²SCAN+rVV10 single point with band energies, 2 runs (12 atoms, 32 k-points): 8 s (bands at 98 k-points) and 9 s (bands at 56 k-points) on 16 vCPUs (Intel Xeon).", "r²SCAN+rVV10 single point with band energies (12 atoms, 32 k-points, bands at 7 k-points): 7 s on 4 vCPUs (Intel Xeon).", "r²SCAN+rVV10 single point with band energies (12 atoms, 32 k-points, bands at 169 k-points): 78 s on 4 vCPUs (Intel Xeon).", "Together these used 35 vCPU-minutes."]}}